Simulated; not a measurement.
{"formula": "UMoO5", "space_group": "C2/c", "property": "band gap", "method": {"name": "HSE06, without phonons or spin–orbit coupling", "program": "dft", "known_error": "In our one test on a magnet of a 4d or 5d metal HSE06's gap was about 2 eV wider than the measured one, and in 44 magnetic insulators of 3d metals it missed by 0.7 eV on average."}, "notes": ["The least direct gap is taken within one spin.", "Spin–orbit coupling, which is left out, may narrow this gap, as it does those of UO₃'s forms by 0.4 to 1.0 eV (Wei et al., 2025).", "Without it, HSE06's gaps for four of those are 0.3 to 1.3 eV wider than the measured ones.", "HSE06's band edges were sought on its k-mesh, at points where the ground state's bands lie at or near their edges, and where its own levels pointed to a narrower gap. So a place that symmetry doesn't fix is usually taken from those bands, and is only rough.", "An atomic sphere holds only a third to three quarters of a 4d or 5d ion's spin.", "Coordinates of k are in the reciprocal axes of the conventional cell.", "The remaining notes are on the crystal's structure and ground state.", "The gap in r²SCAN+U may be too narrow, but a U on Mo or W can also open a gap in a crystal that is really a metal.", "r²SCAN+U can choose the wrong magnetic order, or give one to a crystal that really has none."], "caution": "Some of these results are doubtful; see the notes after them.", "values": {"band_gap_eV": 0.68, "gap_type": "indirect", "valence_top_at": "near k = (0.28, 0.02, −0.57)", "conduction_bottom_at": "near k = (0.12, 0.02, −0.41)", "least_direct_gap_eV": 0.75, "least_direct_gap_at": "near k = (0.28, 0.02, −0.57)", "band_gap_with_spin_orbit_eV": null, "sizes_of_the_largest_moments_within_atomic_spheres_μB": {"Mo": 0.97, "U": 0.18}}, "structure": {"cell": {"a": 8.707, "b": 6.476, "c": 7.477, "beta": 114.87}, "sites": [["U", "4e", 0, 0.4595, 0.25], ["Mo", "4a", 0, 0, 0], ["O", "4e", 0, 0.0766, 0.25], ["O", "8f", 0.0134, 0.3058, 0.9653], ["O", "8f", 0.2394, 0.4603, 0.3643]], "relaxed_in": "r²SCAN+U (U = 1 eV on uranium and 2.7 eV on Mo)", "starting_structure": "a calculated one from the Alexandria database"}, "ground_state": {"method": "r²SCAN+U", "program": "dft", "energy_above_hull_meV_per_atom": 90, "band_gap_eV": 0.46, "band_gap_with_spin_orbit_eV": 0.39, "magnetic_order": "ferromagnetic"}, "notes_on_the_results": {"notes": ["At their nearest, the two edges' k-points lie 0.15 Å⁻¹ apart.", "Both edges belong to the majority spin.", "HSE06 can hold up moments and open a false gap in a compound of a 4d or 5d metal that is really a metal, as many ruthenates and molybdates are.", "HSE06 with spin–orbit coupling isn't set up here for magnets. The change that the coupling makes in r²SCAN+U would leave a gap of 0.61 eV, but what it does to this partly filled shell there needn't hold in HSE06.", "The remaining notes are on the crystal's structure and ground state.", "The crystal lies 90 meV per atom above another structure of this formula, a measured one (COD 2101621) in space group Pcca."]}, "run_times": {"this_property": ["HSE06 single point with band energies, 2 runs (14 atoms, 45 k-points, bands at 9 k-points, spin-polarised): 4.3 to 4.4 min each on 16 vCPUs (Intel Xeon).", "PBEsol+U single point, 2 runs (14 atoms, 16 k-points, spin-polarised): 11 to 30 s each on 4 vCPUs (Intel Xeon).", "PBEsol+U search for the lowest filling of the orbitals (14 atoms, 16 k-points, spin-polarised, light settings): 3.1 min on 4 vCPUs (Intel Xeon).", "Together these used 2.6 vCPU-hours."]}}